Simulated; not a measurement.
{"step": "WBr5* + B* → WBr4* + BBr*", "face": "W(110)", "about": "Part of a network of reactions for the thermal atomic layer deposition of W on itself. The slab was cut from the crystal at rev-vdW-DF2's lattice (a = 3.172 Å), and is 6.7 Å thick, with its lowest 50% of atoms held. In rev-vdW-DF2's tests of this slab with Cl, CO and an adatom, a finer k-mesh than the energies' moved an energy of adsorption by up to 0.04 eV (2.1%), a wider cell (where the site was the same) by 0.010 eV (0.5%), and more held layers by 0.02 eV (0.8%), where the percentages are of those energies' mean size.", "method": "Plane-wave PAW DFT in our DFT code. rev-vdW-DF2 made the structures and vibrations, from starts that learned potentials proposed, and r²SCAN+rVV10, optB88-vdW and RPBE are single points on those structures. optB88-vdW is close kin to rev-vdW-DF2, so their agreement shows little, and RPBE has no dispersion, so it binds large fragments too weakly. A star marks what is adsorbed. Each fragment is alone in its cell on a clean face, where a film that grows is crowded and rough. Energies are electronic, with no zero-point energy unless they say so. The slab is W64, with its lowest 32 atoms held, in a cell of 1.14 nm² by 25 Å, with a dipole correction. Its k-mesh is 3×3 for structures and 3×3 for energies, which are extrapolated from a Gaussian smearing of 0.2 eV. Each energy had a search for lower electronic states. rev-vdW-DF2's also tested for a magnet, and the other methods have spin only where it found one. Wavenumbers are with the slab held still, so by the reduced mass the stretch of a bond to one of its atoms is too low, by up to about half where that atom is much the lighter. Reactants and products are each at their lowest found, and apart, from runs that aren't among those timed here. For a metal complex that any cycle doses, a whole silane, H2, O2, O3 and N2O, that is only among the forms in which it lands from the gas. Atoms count as bonded within 1.22 times the sum of their covalent radii plus 0.1 Å, and hollows of different stacking aren't told apart.", "search": "The learned potential PET-MAD began 36 scans and 80 guesses with the bonds half made, and refined the lowest, which it also tried at 24 other places. Another learned potential climbed from 32 copies of the lowest tops. DFT tried 2 of the lowest paths, and a lower one may exist. Moves between sites and conformers are taken to be faster than the step. One calculator jumped between all these structures, which is the likely cause of any warning on its trajectory's energy.", "known_errors": ["Against 15 barriers of small molecules on Ru, Rh, Ir and NiAl, derived from measurements (three are those of functionals that match molecular beams, one of them RPBE), the mean absolute error was 0.41 eV (46% of the mean size) in rev-vdW-DF2, 0.50 (55%) in r²SCAN+rVV10, 0.35 (39%) in optB88-vdW and 0.16 (18%) in RPBE. On average rev-vdW-DF2 put the 7 from the gas 0.56 eV (77%) too low, the 5 splittings on the surface 0.29 eV (31%) too low and the 3 recombinations 0.28 eV (22%) too high. In rev-vdW-DF2, 29 differences between them of over 0.2 eV (0.87 on average) were 58% off, and 86% had the right sign. So rev-vdW-DF2 missed our pass mark (0.2 eV and 25%, with differences under 50% off and 85% right in sign). RPBE met it. Trends between faces are barely tested. No measured case had a halogen, a precursor or a large ligand, or was on Mo or a silicide.", "In all 26 whole reactions that were checked against tabulated enthalpies (of metal halides, carbonyls and RuO₄), all four methods put the way from the gaseous precursor to the film too far uphill, by a mean 1.6 to 1.9 eV a molecule (47% to 57% of the mean size). Their spread doesn't show this error, and how it's shared among the steps is unknown.", "A random 162 steps were searched again on PET-MAD alone, about three times as hard and from another seed. In rev-vdW-DF2 its top was over 0.1 eV lower (about 14% of a typical barrier) in 24, and that much higher in 11. Only 10 of the lower ones were converged saddles that lead to the products, and those were at most 0.5 eV lower.", "As a test of the program alone, VASP made r²SCAN+rVV10 single points on the same structures for 1099 steps of smaller fragments without spin. Its barriers differed from our DFT code's by a mean 0.004 eV (0.6% of their mean size), and by at most 0.03."], "outcome": "On the lowest proposed path DFT couldn't converge this step's saddle, so the barrier is only an estimate, which may be too high or too low. The top is no stationary point: DFT relaxed it with its reacting coordinates held where PET-MAD's path was highest, and with springs on any other bond within the adsorbate that was about to part. Its distances from the slab were held too, as a first relaxation slid away from that point or was otherwise unsound. ", "reaction_energy_eV": {"rev-vdW-DF2": -0.36, "r²SCAN+rVV10": -0.27, "optB88-vdW": -0.4, "RPBE": -0.49, "range": "0.22 eV, 58% of their mean size (0.13 eV without RPBE)", "signs": "agree"}, "in_rev-vdW-DF2": {"apart": {"WBr5*": "W to 4 W; Br to 3 W (×2); Br to 2 W; Br to 1 W", "B*": "B to 4 W", "WBr4*": "W to 4 W; Br to 1 W (×2); Br to 3 W (×2)", "BBr*": "B to 4 W"}, "at_the_top": {"bonds_to_the_slab_Å": {"W1–W(s)": [2.51, 2.59, 2.85], "Br2–W(s)": [2.6, 2.88, 3.02], "Br3–W(s)": [2.66, 2.81, 2.98], "Br4–W(s)": [2.63, 2.76], "Br5–W(s)": [2.89], "B7–W(s)": [2.11, 2.21, 2.51, 2.62]}, "own_bonds_Å": {"W1–Br2": 3.03, "W1–Br3": 2.69, "W1–Br4": 2.66, "W1–Br6": 2.48, "Br5–B7": 1.95}, "bader_charge_e": -1.92, "bader_charges_e": {"W1": 0.66, "Br2": -0.46, "Br3": -0.46, "Br4": -0.44, "Br5": -0.49, "Br6": -0.48, "B7": -0.23}, "work_function_eV": {"clean": 5.02, "with_it": 4.83}, "d_band_centre_of_the_bonded_atoms_when_clean_eV": 0.0, "largest_move_of_a_slab_atom_Å": 0.11, "wavenumbers_cm-1": "63i 19 36 39 50 54 66 76 95 104 118 137 140 150 160 161 163 226 231 457 810", "structure_Å": "W1 0.00 0.00 2.05; Br2 -1.93 -2.33 2.27; Br3 1.39 -2.29 2.27; Br4 1.42 2.23 2.40; Br5 -1.92 4.13 2.89; Br6 -1.37 0.68 4.00; B7 -0.93 4.93 1.42; W(s) -0.09 -1.58 0.00; W(s) -1.08 0.99 0.02; W(s) 1.75 1.05 0.06; W(s) -1.89 -4.15 0.04; W(s) -2.93 -1.53 0.02; W(s) -2.78 6.17 0.03; W(s) 2.67 -1.55 0.05; W(s) 0.77 3.63 0.11; W(s) -2.00 3.55 0.07; W(s) -0.05 6.23 0.02"}}, "notes": ["Past the top further bonds part, to give WBr2* + BBr* + 2 Br*, so the path doesn't end at the equation's products, and any backward rate follows only from detailed balance."], "run_times": ["a search for a fragment's poses with the learned potential PET-MAD (70 atoms): 844 s on 16 vCPUs (Intel Xeon).", "a search for a step's saddles with the learned potential PET-MAD (71 atoms): 2,109 s on 16 vCPUs (AMD EPYC).", "rev-vdW-DF2 search for a saddle and its ends in our DFT code, with the learned potential PET-MAD choosing the steps, 3 runs (71 atoms): 748 to 22,531 s each on 16 vCPUs (AMD EPYC, Intel Xeon).", "rev-vdW-DF2 relaxation of a slab in our DFT code (64 atoms): 78 s on 16 vCPUs (Intel Xeon).", "rev-vdW-DF2 single point on a slab in our DFT code, with a search for lower electronic states, 3 runs (64 to 71 atoms): 122 to 649 s each on 16 vCPUs (AMD EPYC, Intel Xeon).", "r²SCAN+rVV10 single point on a slab in our DFT code, with a search for lower electronic states, 2 runs (64 to 71 atoms): 151 to 315 s each on 16 vCPUs (AMD EPYC, Intel Xeon).", "optB88-vdW single point on a slab in our DFT code, with a search for lower electronic states, 2 runs (64 to 71 atoms): 45 to 362 s each on 16 vCPUs (AMD EPYC, Intel Xeon).", "RPBE single point on a slab in our DFT code, with a search for lower electronic states, 2 runs (64 to 71 atoms): 29 to 43 s each on 16 vCPUs (AMD EPYC).", "searches for saddles and their ends with a learned potential, and not DFT (71 atoms): 24 s on one shared H100.", "rev-vdW-DF2 relaxation of a held top in our DFT code, with the learned potential PET-MAD choosing the steps, 2 runs (71 atoms): 138 to 480 s each on 16 vCPUs (Intel Xeon).", "rev-vdW-DF2 force constants of an adsorbate by finite differences in our DFT code, 2 runs (71 atoms): 489 to 518 s each on 16 vCPUs (AMD EPYC)."]}